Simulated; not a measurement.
{"formula": "Cu(NH3)2Cl2", "space_group": "Cmcm", "property": "refractive index and optical absorption", "method": {"name": "r²SCAN+rVV10 by independent particles, moved to HSE06's gap, without excitons, local fields, phonons or spin–orbit coupling", "program": "dft", "known_error": "We have no test on magnets, and in our tests on 54 other crystals with direct gaps over 1.2 eV, it missed the refractive index measured below the gap by 3% on average."}, "notes": ["The onsets share the error of HSE06's gap. In our tests on 44 magnetic insulators of 3d metals, HSE06 missed the measured gap, mostly an edge of absorption, by 0.7 eV on average, and was usually too wide.", "The remaining notes are on the crystal's structure and ground state.", "r²SCAN binds monovalent Cu in halides too weakly against divalent Cu and the metal, by 0.3 to 0.5 eV for each Cu atom in our tests against measurement. So it makes the real CuCl, CuBr and CuI unstable, and halides with less Cu too stable.", "Without a U, the gap in r²SCAN+rVV10 of a compound with moments on an open d shell can be several times too narrow.", "r²SCAN+rVV10 can choose the wrong magnetic order, or give one to a crystal that really has none."], "caution": "Some of these results are doubtful; see the notes after them.", "structure": {"cell": {"a": 7.608, "b": 10.649, "c": 5.683}, "sites": [["Cu", "4c", 0, 0.1099, 0.25], ["N", "8g", 0.2423, 0.6092, 0.25], ["H", "8g", 0.1956, 0.5193, 0.25], ["H", "16h", 0.1907, 0.3472, 0.6056], ["Cl", "4c", 0, 0.3337, 0.25], ["Cl", "4c", 0, 0.888, 0.25]], "relaxed_in": "r²SCAN+rVV10", "starting_structure": "a measured one from the Crystallography Open Database"}, "values": {"refractive_index_at_long_wavelengths": 1.75, "electronic_permittivity": 3.08, "refractive_index_at_589_nm": 1.8, "refractive_index_at_589_nm_by_polarisation": {"along a": 1.74, "along b": 1.9, "along c": 1.74}, "birefringence_at_long_wavelengths": 0.135, "birefringence_at_589_nm": 0.162, "abbe_number": 21, "onset_of_direct_absorption_at_1_per_μm_eV": 3.49, "onset_above_band_gap_eV": 0.15, "onset_of_direct_absorption_at_10_per_μm_eV": 3.65, "direct_absorption_at_589_nm_per_μm": 0, "efficiency_of_an_ideal_solar_cell_0.5_μm_thick_by_direct_absorption_percent": 1.3}, "ground_state": {"method": "r²SCAN+rVV10", "program": "dft", "energy_above_hull_meV_per_atom": 30, "magnetic_order": "antiferromagnetic"}, "notes_on_the_results": {"notes": ["Every transition is moved up by 2.03 eV, which makes the least direct gap 3.45 eV, as in HSE06. The band gap in HSE06 is 3.34 eV, and without phonons nothing is absorbed between the two.", "The transition across r²SCAN+rVV10's least direct gap is weak: its Kane energy 2|p|²/m is 0.01 eV, as a mean over polarisations (0.00 along a, 0.01 along b and 0.03 along c). Several states lie at each end, and the Kane energy is summed over those at one end. The first transition at that point whose mean Kane energy is 1 eV or more lies 2.06 eV higher.", "Some polarisation reaches 1 per μm at 3.47 eV, and at 3.61 eV all of them do, a spread of 0.14 eV. By axis, it is first reached at 3.61 eV along a, 3.59 eV along b and 3.47 eV along c.", "Up to 10 eV, the mean ε₂, smoothed, has 5 peaks, of which the lowest in energy and the most prominent are 2.2 at 3.7 eV, 2.3 at 5.5 eV, 2.0 at 6.1 eV and 2.4 at 9.3 eV.", "The shift exceeds the gap that it corrects, so the strength of the absorption near the edge is uncertain. Where that absorption is strong, the index is uncertain too, even at long wavelengths. In a magnet one shift for all transitions is crude, and those within an ion's own shell, which colour many such crystals, are missing. Local fields would lower the index and the absorption most for light polarised perpendicular to its chains."]}, "run_times": {"this_property": ["HSE06 single point with band energies (44 atoms, 18 k-points, bands at 9 k-points, spin-polarised): 84 s on 16 vCPUs (AMD EPYC).", "r²SCAN+rVV10 single point with independent-particle optics, 2 runs (44 atoms, 90 k-points, spin-polarised): 34 s (1 k-point for the optics, 54 empty bands) and 10 min (110 empty bands) on 16 vCPUs (AMD EPYC).", "Together these used 3.3 vCPU-hours."]}}